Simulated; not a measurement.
{"formula": "Al4C3", "space_group": "R-3m", "property": "electric field gradients and quadrupole couplings", "method": {"name": "r²SCAN", "program": "dft", "known_error": "In our tests on 74 crystals, 83 quadrupole couplings of various elements lay typically 10% from the measured ones, and within 25% four times in five, though small ones can be far off."}, "notes": ["The gradients are for atoms at rest. Vzz is the tensor's principal value of largest size. A coupling is the size of eQVzz/h, for the isotope's tabulated quadrupole moment Q (Stone, IAEA, INDC(NDS)-0833, 2021). A site's number counts its element's sites in the structure's order.", "The remaining notes are on the crystal's structure and ground state.", "The gap in r²SCAN is typically 20 to 30% too narrow, by our tests."], "values": {"sites": {"Al1": {"Vzz_1e21_V_per_m2": 4.51, "asymmetry": 0.0, "Vzz_axis": "along c (towards a neighbouring C)", "isotope": "27Al", "quadrupole_coupling_size_MHz": 16.0, "highest_NQR_line_MHz": 4.8}, "Al2": {"Vzz_1e21_V_per_m2": -4.03, "asymmetry": 0.0, "Vzz_axis": "along c (towards a neighbouring C)", "isotope": "27Al", "quadrupole_coupling_size_MHz": 14.3, "highest_NQR_line_MHz": 4.28}, "C1": {"Vzz_1e21_V_per_m2": -0.76, "asymmetry": 0.0}, "C2": {"Vzz_1e21_V_per_m2": 1.04, "asymmetry": 0.0}}}, "structure": {"cell": {"a": 3.337, "c": 24.948}, "sites": [["Al", "6c", 0, 0, 0.1301], ["Al", "6c", 0, 0, 0.2935], ["C", "3a", 0, 0, 0], ["C", "6c", 0, 0, 0.2168]], "relaxed_in": "r²SCAN", "starting_structure": "a measured one from the Crystallography Open Database"}, "ground_state": {"method": "r²SCAN", "program": "dft", "energy_above_hull_meV_per_atom": 0, "magnetic_order": "none"}, "notes_on_the_results": {"notes": ["By Löwdin's projections, Al1's p orbital along the axis of Vzz holds 0.45 electrons, and the two across it 0.52 each on average; Al2's p orbital along the axis of Vzz holds 0.56 electrons, and the two across it 0.48 each on average. These counts move charge from anions to cations, so they compare only between sites with like neighbours, and to about 0.03 electron. So small an imbalance says little about the gradient."]}, "run_times": {"this_property": ["r²SCAN single point with electric field gradients (7 atoms, 578 k-points): 6 s on 4 vCPUs (Intel Xeon).", "r²SCAN single point (7 atoms, 578 k-points): 4 s on 4 vCPUs (AMD EPYC).", "Together these used 40 vCPU-seconds."]}}